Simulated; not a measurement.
{"formula": "InVSbO6", "space_group": "C2/c", "property": "a calculation that gave no result", "of": {"calculation": "magnetocrystalline anisotropy", "settings": {"functional": "r2SCAN", "self-consistent": false}}, "method": {"name": "magnetocrystalline anisotropy, for the crystal as relaxed in r²SCAN+U (U = 1 eV on V)", "program": "dft"}, "notes": ["The remaining notes are on the crystal's structure and ground state.", "r²SCAN+U can choose the wrong magnetic order, or give one to a crystal that really has none.", "A U can give moments to a compound with one d electron that really has none, as it does the metal SrVO₃, and VO₂, whose ions really pair.", "With a U, an order of the d orbitals can distort a crystal far more than it really does."], "caution": "The crystal's structure or ground state is in some doubt; see the notes after the results.", "structure": {"cell": {"a": 5.045, "b": 8.99, "c": 9.161, "beta": 90.78}, "sites": [["In", "4a", 0, 0, 0], ["V", "4e", 0, 0.3369, 0.25], ["Sb", "4e", 0, 0.6628, 0.25], ["O", "8f", 0.144, 0.4945, 0.1349], ["O", "8f", 0.1727, 0.1744, 0.1332], ["O", "8f", 0.1871, 0.1798, 0.6366]], "relaxed_in": "r²SCAN+U (U = 1 eV on V)", "starting_structure": "a calculated one from the Alexandria database"}, "ground_state": {"method": "r²SCAN+U", "program": "dft", "energy_above_hull_meV_per_atom": 52, "magnetic_order": "ferromagnetic", "kind_of_order_is_decided_in_this_method": false}, "notes_on_the_results": {"notes": ["The anisotropy is not settled, since second variation couldn't be solved, and self-consistent runs alone aren't made for an order of so low a symmetry. The finest k-mesh has 75 points, with a smearing of 0.05 eV.", "The remaining notes are on the crystal's structure and ground state.", "The crystal's relaxation began in space group P-31c with 18 atoms in the primitive cell, and didn't keep that symmetry.", "The magnetic order is undecided, since the lowest states are too close to rank with confidence.", "The gap depends on the order: in r²SCAN+U and on the same k-points, another state, with opposed spins and no net moment, has a gap that is 0.10 eV wider."]}, "run_times": {"this_calculation": ["r²SCAN single point with force-theorem magnetic anisotropy, stopped by an error (18 atoms, 48 k-points, spin-polarised): 25 s on 16 vCPUs (AMD EPYC).", "r²SCAN single point (18 atoms, 48 k-points, spin-polarised): 37 s on 4 vCPUs (AMD EPYC).", "r²SCAN single point (18 atoms, 75 k-points, spin-polarised): 16 s on 16 vCPUs (AMD EPYC).", "pymatgen, Ewald sums of magnetic dipoles: 1 s on 4 vCPUs (AMD EPYC).", "Together these used 13 vCPU-minutes."]}}